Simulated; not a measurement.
{"formula": "NaBH4", "space_group": "P4_2/nmc", "property": "relaxed structure and ground state", "method": {"name": "AM05", "program": "VASP 6.6.1", "in_general": "The crystal is relaxed with density functional theory in VASP, a plane-wave PAW code, using AM05, a GGA functional, with spin. DFT starts from a learned potential's guess (PET-MAD or PET-OMat) where that lies near the starting structure, and from the starting structure too where the guess goes far. A few collinear magnetic orders are tried wherever a moment survives, and the relaxation keeps the starting symmetry unless such an order lowers it. All this is at 0 K, for perfectly ordered crystals, without zero-point energy, spin–orbit coupling, a Hubbard U or long-range dispersion forces. VASP gives the energies, forces and stresses, and our own optimiser moves the atoms and the cell, with the stress corrected for the finite cutoff.", "caveats": ["H₂ and N₂ may have been run in smaller boxes in this functional, which moves their energies by about 4 and 3 meV per atom.", "At room temperature it is cubic, with its BH₄ ions oriented at random. This is the ordered tetragonal form that it takes when cold."]}, "values": {"volume_Å3_per_atom": 9.29, "density_g_per_cm3": 1.13, "formation_energy_eV_per_atom": -0.282, "band_gap_eV": 6.17, "least_direct_gap_eV": 6.22, "magnetic_order": "none"}, "structure": {"origin_choice": 2, "cell": {"a": 4.349, "c": 5.897}, "sites": [["Na", "2a", 0.75, 0.25, 0.75], ["B", "2b", 0.75, 0.25, 0.25], ["H", "8g", 0.25, 0.518, 0.6304]], "relaxed_in": "AM05", "starting_structure": "a calculated one from the Materials Project", "before_relaxation": {"space_group": "P4_2/nmc", "origin_choice": 2, "cell": {"a": 4.276, "c": 5.799}, "sites": [["Na", "2a", 0.75, 0.25, 0.75], ["B", "2b", 0.75, 0.25, 0.25], ["H", "8g", 0.25, 0.5168, 0.6293]]}}, "notes_on_the_results": {"notes": ["Relaxed NaBH₄: space group P4_2/nmc, 12 atoms in the primitive cell, 9.29 Å³ per atom, 1.13 g/cm³", "Neighbours: Na has 12 H (4 at 2.46 and 8 at 2.57 Å). B has 4 H at 1.23 Å. H has 1 B at 1.23 Å and 3 Na (1 at 2.46 and 2 at 2.57 Å).", "Formation energy: −0.282 eV per atom, from bcc Na (space group Im-3m), α-rhombohedral B (space group R-3m) and H₂ molecules.", "Magnetism: no moments survive from a start with parallel spins.", "Band gap (AM05): 6.17 eV, indirect, from Γ to a point near k = (0, 0, 0.22). At their nearest, the two edges' k-points lie 0.23 Å⁻¹ apart. The least direct gap is 6.22 eV, at a point near k = (0, 0, 0.18). Here k is in the reciprocal axes of the conventional cell."]}, "run_times": {"this_calculation": ["VASP, AM05 single point (12 atoms, 54 k-points, spin-polarised, light settings): 19 s on 16 vCPUs (AMD EPYC).", "The learned potential PET-OMat, finite-difference Hessian to precondition DFT's relaxation, 2 runs (12 atoms): 12 to 13 s each on 4 vCPUs (AMD EPYC).", "VASP, AM05 relaxation, 2 runs (12 atoms, 3 steps): 29 s (54 k-points) and 39 s (245 k-points) on 16 vCPUs.", "VASP, AM05 single point with band energies (12 atoms, 96 k-points, bands at 95 k-points): 16 s on 16 vCPUs (Intel Xeon).", "Together these used 29 vCPU-minutes."]}}